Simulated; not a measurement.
{"property": "energy of a planar fault", "host": "InAs", "host_structure": "zinc-blende", "fault": "coherent twin boundary on (1 1 1)", "condition": "2×10²⁰ free holes per cm³", "series": ["The coherent twin boundary on (1 1 1) in zinc-blende InAs, by free carriers"], "definition": "The energy is the excess over the perfect crystal, for each unit of the fault's area. The twin is a rotated one, which keeps the crystal's polarity. The carriers have a uniform background of opposite charge in place of dopants, in the neutral crystal's lattice. The smearing weakens their binding, and a deep level can draw only on the carriers of this short cell.", "method": "r²SCAN, with plane waves and PAW, in a periodic cell of 40 atoms with no vacuum, and two boundaries in its 71 Å. The stacking defines the structure, so none was searched for. The atoms and the cell relaxed along the normal, keeping the threefold symmetry. The plane waves faded out smoothly about a cutoff of 390 eV, with Gaussian smearing of 0.1 eV, and energies are taken to zero width. It was relaxed on 12×12×1 k-points, and its energy is on 23×23×2. The DFT code's search for lower electronic states ran on each final structure, and included magnetic ones. HSE06, PBEsol and LDA repeated it as single points on r²SCAN's structures, at 300, 300 and 300 eV. The structures were scaled by 0.996 for PBEsol and 0.986 for LDA, which brings the pure host to that functional's own volume. HSE06 took the coarser mesh, and its energies add r²SCAN's change from that to the finer one. There is no spin–orbit coupling, and no vibration or temperature. Neighbours are listed out to 3.23 Å, or to 1.22 times the nearest one's distance if that is more.", "known_errors": "Against measured intrinsic, I2 and single Shockley faults in 20 semiconductors, the median error was 10% (6 mJ/m²) in r²SCAN, 11% in HSE06, 18% in PBEsol and 29% in LDA. r²SCAN missed by a factor of 1.7 to 4.6 in ZnO, where it was low, and in GaN, InN, BeO, ZnS and ZnSe, where it was high. Other stackings' energies weren't checked. Cells half as long again moved 14 faults' energies by 1.2 mJ/m² (0.5%) on average, and at most by 9 (2.5%). The effect of strain or of carriers hasn't been checked against measurements.", "fault_energy_mJ_per_m2": {"r2SCAN": 14.5, "HSE06": 12.9, "PBEsol": 15.6, "LDA": 17.2}, "agreement": "The methods agree on the sign. They span 4.3, or 29% of their mean size.", "at_the_fault_r2SCAN": {"energy_for_each_cell_of_the_plane_meV": 14.7, "area_of_that_cell_ang2": 16.16, "on_the_coarser_mesh_mJ_per_m2": 14.5, "expansion_along_the_normal_ang": 0.016, "layers_by_cubic_or_hexagonal_stacking": "ccccchccccccccchcccc", "nearest_inequivalent_atoms": [{"element": "In", "height_ang": -4.86, "stacking": "cubic", "neighbours_ang": "4 As at 2.645", "bader_charge_e": 0.85}, {"element": "As", "height_ang": -2.21, "stacking": "cubic", "neighbours_ang": "4 In at 2.646", "bader_charge_e": -0.84}, {"element": "In", "height_ang": -1.33, "stacking": "hexagonal", "neighbours_ang": "3 As at 2.647, 1 As at 2.654", "bader_charge_e": 0.85}, {"element": "As", "height_ang": 1.33, "stacking": "hexagonal", "neighbours_ang": "3 In at 2.646, 1 In at 2.654", "bader_charge_e": -0.84}, {"element": "In", "height_ang": 2.21, "stacking": "cubic", "neighbours_ang": "4 As at 2.646", "bader_charge_e": 0.85}, {"element": "As", "height_ang": 4.85, "stacking": "cubic", "neighbours_ang": "4 In at 2.646", "bader_charge_e": -0.84}]}, "perfect_crystal_r2SCAN": {"space_group": "F-43m (216)", "unstrained_cell_to_which_the_indices_refer": {"a_ang": 6.109, "b_ang": 6.109, "c_ang": 6.109, "alpha": 90.0, "beta": 90.0, "gamma": 90.0}, "bulk_modulus_at_fixed_shape_and_sites_GPa": 57, "unstrained_gap_eV": 0.09, "atoms": [{"element": "As", "neighbours_ang": "4 In at 2.645", "bader_charge_e": -0.84}, {"element": "In", "neighbours_ang": "4 As at 2.645", "bader_charge_e": 0.85}]}, "structure_r2SCAN": {"space_group": "P6_3mc (186)", "cell_ang": [[4.32, 0.0, 0.0], [2.16, 3.741, 0.0], [0.0, 0.0, 70.574]], "atoms_ang": ["In 0.000 0.000 -0.015", "As 0.000 0.000 2.630", "In 4.320 2.494 3.512", "As 4.320 2.494 6.158", "In 2.160 1.247 7.040", "As 2.160 1.247 9.685", "In 0.000 0.000 10.567", "As 0.000 0.000 13.213", "In 4.320 2.494 14.094", "As 4.320 2.494 16.739", "In 2.160 1.247 17.626", "As 2.160 1.247 20.280", "In 4.320 2.494 21.163", "As 4.320 2.494 23.807", "In 0.000 0.000 24.689", "As 0.000 0.000 27.334", "In 2.160 1.247 28.217", "As 2.160 1.247 30.862", "In 4.320 2.494 31.744", "As 4.320 2.494 34.389", "In 0.000 0.000 35.272", "As 0.000 0.000 37.917", "In 2.160 1.247 38.799", "As 2.160 1.247 41.444", "In 4.320 2.494 42.327", "As 4.320 2.494 44.972", "In 0.000 0.000 45.854", "As 0.000 0.000 48.499", "In 2.160 1.247 49.381", "As 2.160 1.247 52.025", "In 4.320 2.494 52.913", "As 4.320 2.494 55.567", "In 2.160 1.247 56.450", "As 2.160 1.247 59.094", "In 0.000 0.000 59.976", "As 0.000 0.000 62.621", "In 4.320 2.494 63.504", "As 4.320 2.494 66.149", "In 2.160 1.247 67.031", "As 2.160 1.247 69.676"]}, "notes_on_the_results": {"doubts": ["In HSE06 the DFT code warned of excitonic_instability. That is a numerical caution on a cell with little or no gap, and not a finding."]}, "run_times": ["r²SCAN relaxation of the perfect crystal, in the DFT code (2 atoms): 10 s on 8 vCPUs (AMD EPYC).", "r²SCAN relaxation of a fault, with single points of it and of the perfect crystal, in the DFT code (40 atoms): 2,302 s on 16 vCPUs (Intel Xeon Platinum 8259CL).", "HSE06 single points on r²SCAN's structures, in the DFT code (40 atoms): 1,213 s on 32 vCPUs (AMD EPYC 9755).", "PBEsol search for the perfect crystal's volume, in the DFT code (2 atoms): 4 s on 8 vCPUs (AMD EPYC).", "PBEsol single points on r²SCAN's structures, in the DFT code (40 atoms): 803 s on 16 vCPUs (AMD EPYC).", "LDA search for the perfect crystal's volume, in the DFT code (2 atoms): 4 s on 8 vCPUs (AMD EPYC).", "LDA single points on r²SCAN's structures, in the DFT code (40 atoms): 947 s on 16 vCPUs (Intel Xeon)."]}